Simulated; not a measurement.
{"formula": "Y2Si2O7", "space_group": "C2/m", "property": "barrier to an ion's migration", "of": {"ion": "Y", "charge": 3, "mechanism": "vacancy", "path": "the easiest"}, "method": {"name": "r²SCAN in a supercell, on paths from nudged elastic bands in the learned potential PET-MAD", "program": "The DFT code, with UPET 0.3.1 and ASE 3.30 for the paths"}, "notes": ["The barrier is the least energy, above the lowest form of one isolated vacancy, at which the hops that were found join into an endless path. The energy to make the vacancy, its binding to other defects, and zero-point motion are left out.", "The supercell has 55 atoms and repeats every 9.0 Å, with the crystal's lattice held. The vacancy is made by removing Y³⁺, against a uniform background charge, so no polaron goes with it. A real vacancy may take a lower charge than that.", "The potential's own values come from structures that the learned potential PET-MAD relaxed and DFT didn't. The potential was trained on r²SCAN, and has no notion of charge.", "Within one search, any second potential only recalculates the energies, with no atom moved, and its figures aren't given here.", "Fixed settings of the search for hops, unless a run says otherwise: BFGS relaxes the defect's forms to 0.015 eV/Å or for 150 steps, whichever comes first. A band starts with 5 to 9 images between its ends, and has springs of 1 eV/Å² and the improved tangent. FIRE moves it to 0.3 eV/Å or for 25 steps, and then, with its top image climbing and looser limits for the others, to 0.04 eV/Å or for 80 steps. A band that passes a resting place is split there. A top image that hasn't settled is then moved on its own, by BFGS. A hop is given up if its ends relax to other places, if over 0.12 eV/Å is left on its top image, or if an atom jumps over 2.2 Å between images. In a larger cell BFGS relaxes each form and saddle to 0.01 eV/Å or for 110 steps, with a saddle kept from moving along its band. Any band still running 120 minutes into the search is stopped, and so is any relaxation at 180 minutes.", "Fixed settings of DFT's correction of a hop: it takes up to 10 quasi-Newton steps, which start from the potential's force constants and move no atom over 0.2 Å. They end once the next is predicted to change the energy by under 0.02 eV, or 0.06 after the last that is allowed, and that change is added. A saddle whose first forces reach 0.15 eV/Å (rms) is also tested by a step off it, if any step is left.", "The remaining notes are on the crystal's structure and ground state.", "The gap in r²SCAN is typically 20 to 30% too narrow, by our tests."], "caution": "Some of these results are doubtful; see the notes after them.", "structure": {"cell": {"a": 6.884, "b": 8.992, "c": 4.732, "beta": 101.8}, "sites": [["Y", "4g", 0, 0.3065, 0], ["Si", "4i", 0.2179, 0, 0.4128], ["O", "2c", 0, 0, 0.5], ["O", "4i", 0.3798, 0, 0.7144], ["O", "8j", 0.2357, 0.1489, 0.2224]], "relaxed_in": "r²SCAN", "starting_structure": "a measured one from the Crystallography Open Database"}, "values": {"barrier_eV": 1.41, "path_crosses_the_crystal": "along c", "hops_calculated_in_DFT": [{"between": "two Y sites", "length_Å": 4.73, "direction": "along c", "saddle_above_the_lowest_form_eV": 1.41}], "neighbours_of_the_moving_ion": {"at_the_limiting_saddle": "7 O at 2.27 to 2.61 Å, 1 more O at 2.80 Å and 4 Si at 2.96 to 3.14 Å", "nearest_other_atom_there": "Y at 3.57 Å", "nearest_O_there_had_they_not_moved": "1.89 to 2.83 Å", "nearest_O_when_it_is_on_its_lattice_site": "6 at 2.25 to 2.32 Å"}, "by_the_learned_potential_alone": {"barrier_without_size_correction_eV": null, "energies_along_the_limiting_hop_without_size_correction_eV": [0.0, 0.18, 0.91, 1.09, 1.15, 1.15, 1.14, 1.05, 0.95, 0.21, 0.0], "limiting_hop_bows_by_Å": 0.3}}, "ground_state": {"method": "r²SCAN", "program": "dft", "energy_above_hull_meV_per_atom": 0, "magnetic_order": "none"}, "notes_on_the_results": {"notes": ["The barrier isn't corrected for the strain between the defect and its periodic copies, which is often worth 0.1 eV. The potential's correction, from a cell of 275 atoms (15.9 Å), wasn't applied, since its energies, on structures that it relaxed and DFT didn't, shift there against each other by up to 0.33 eV, which is more than strain would explain, so the cell's size may matter more than usual. By a sum over point charges, the charge's interaction with its copies makes the barrier too high by about 3.5 eV divided by the static permittivity, which wasn't calculated.", "On the potential's vacancy and saddle, r²SCAN found forces of 0.88 eV/Å (rms). Relaxing them in r²SCAN moved atoms by up to 0.48 Å. That took 4 steps for the vacancy and 9 steps for the saddle.", "Joining hops into one network in all three directions takes 3.06 eV, by a calculation that rests partly on structures which only the potential relaxed.", "The potential's own barrier has no value, since the top of a hop that may decide the barrier changes from 1.15 to 0.82 eV between supercells of 55 and 275 atoms. Taken as they stand, its energies give 1.15 eV in this supercell.", "The search follows a limited number of forms and hops, and can miss a lower path. Of 7 candidate hops, 6 were followed to a saddle."]}, "run_times": {"this_property": ["The learned potential PET-MAD, relaxations and nudged elastic bands for a vacancy's hops (54 atoms, at least 6 paths, minima and saddles relaxed again with 274 atoms): 23 min on 16 vCPUs (AMD EPYC).", "The learned potential PET-MAD, finite-difference Hessian to precondition DFT's steps, 2 runs (54 atoms): 34 s each on 4 vCPUs (Intel Xeon).", "r²SCAN single point, 16 runs (54 atoms, 1 k-point, charged cell): 7 to 15 s each on 4 vCPUs (AMD EPYC), summing to 2.9 min.", "Together these used 6.3 vCPU-hours."]}}